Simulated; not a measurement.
{"formula": "Sc2Te3", "space_group": "Fddd", "property": "point defect", "of": {"defect": "interstitial Te"}, "method": {"name": "DD-RSH-CAM supercell at one k-point, with the atoms relaxed from where r²SCAN+rVV10 left them after a search in PBEsol, and corrected for its size, with r²SCAN+rVV10's changes of energy in a larger supercell of 120 atoms", "program": "VASP 6.6.1, with our DFT code for the band gap and the permittivities, and pydefect 0.10.1 for the correction", "known_error": "This sort of defect wasn't checked systematically, but donors' levels deeper than 0.1 eV were 0.4 eV from measured ones on average, and anion vacancies' 0.2 eV; those tests had no larger supercell and no relaxation in the hybrid."}, "notes": ["Those differ slightly, which adds to the error of any difference between the runs, and can by itself fail a check.", "Only its likeliest places were calculated, so a lower one may have been missed. Only the nearest neighbours are listed, so longer bonds may be left out.", "The remaining notes are on the crystal's structure and ground state.", "With spin–orbit coupling a gap in r²SCAN+rVV10 is usually too narrow, so it needn't be nearer the real one than the gap without."], "caution": "Some of these results are doubtful; see the notes after them.", "values": {"host_band_gap_eV": 0.68, "stable_charges": [0], "further_charges_may_be_stable": true, "transition_levels": []}, "structure": {"origin_choice": 2, "cell": {"a": 8.255, "b": 11.661, "c": 24.681}, "sites": [["Sc", "16g", 0.125, 0.125, 0.0428], ["Sc", "16g", 0.125, 0.125, 0.3746], ["Te", "16e", 0.378, 0.125, 0.125], ["Te", "32h", 0.1247, 0.3749, 0.5419]], "relaxed_in": "r²SCAN+rVV10", "starting_structure": "a measured one from the Crystallography Open Database"}, "ground_state": {"method": "r²SCAN+rVV10", "program": "our DFT code", "energy_above_hull_meV_per_atom": 0, "magnetic_order": "none"}, "notes_on_the_results": {"notes": ["Charges from 0 to −2 were calculated, in a supercell of 60 atoms whose images lie 11.7 Å apart. There, at one mean-value k-point, away from Γ, VASP relaxed 15 defect structures with PBEsol, and then, with r²SCAN+rVV10, the best at each charge that the defect held. A relaxation stops, often at its first step in the second functional, once it is predicted to gain under 4 meV more in the first or 8 meV in the second, and that gain is counted. One that runs out of steps may have up to 50 meV left. The size correction (after Kumagai and Oba) uses a static permittivity of 22 to 23 by axis, from our DFT code's perturbation theory with r²SCAN. That functional gives this crystal a direct gap of only 0.26 eV, so the permittivity is a rough one, from a coarse k-mesh that avoids the points of high symmetry.", "VASP then relaxed the perfect cell and two of the defect's structures in DD-RSH-CAM, on the same lattice but without dispersion forces. The perfect cell's atoms moved by up to 0.01 Å, which gained 0.01 eV, and the defect's structures were given the same moves beforehand. The valence-band top is the perfect cell's highest level, moved by r²SCAN's step from its k-point to the true top. The gap of 0.68 eV is DD-RSH-CAM's by our DFT code on r²SCAN's structure, plus the 0.01 eV by which relaxing widened it at the cell's k-point. Spin–orbit coupling is left out, and may narrow that gap by up to a few tenths of an eV. DD-RSH-CAM's share of exact exchange falls from 100% at short range to 9% at long range, which is the inverse of the crystal's electronic permittivity, and is half way between at 0.4 Å.", "With r²SCAN+rVV10, VASP also relaxed the states that are stable or nearly so in a larger supercell, of 120 atoms whose images lie 16.0 Å apart, and corrected them likewise. That changed their energies by +0.05 eV at 0. DD-RSH-CAM wasn't run in that cell, and its energies at those charges are given the same changes.", "The defect is neutral at every Fermi level, with no level found in the gap. No positive state was found to be stable in the gap. No negative state was found to be stable in the gap (though the crossing (0/−2) lies only 0.50 eV inside the conduction band).", "Counting from the valence-band top, the study from r²SCAN+rVV10's energies, in HSE06's gap of 0.6 eV, has no level in the gap.", "At a charge of 0, it has 2 Te at 2.73 to 3.08 Å and 3 Sc at 2.86 to 3.07 Å, and one Te atom has moved 1.5 Å away from it.", "The defect's own relaxation in DD-RSH-CAM gained 0.01 eV at 0 and 0.04 eV at −2.", "No run was made at a positive charge, since the search stops where PBEsol shows no level of the defect's own for more holes, so such a state isn't ruled out.", "Another form of this crystal is 1 meV per atom lower, so this one may be unstable to a distortion that this supercell can't hold.", "The remaining notes are on the crystal's structure and ground state.", "In r²SCAN+rVV10, a gap as narrow as this crystal's is often half the real one, or less."]}, "run_times": {"this_property": ["Our DFT code, r²SCAN DFPT permittivity and Born charges with their ground state (20 atoms, 96 k-points, further k-points of its own for the field's response): 5.2 min on 16 vCPUs (AMD EPYC).", "Our DFT code, RPA@r²SCAN dielectric matrix at one q-point with its ground state (20 atoms, 2 k-points, 2,478 empty bands, 100 eV screening cutoff): 96 s on 16 vCPUs (AMD EPYC).", "Our DFT code, DD-RSH-CAM single point (20 atoms, 32 k-points): 5.8 min on 32 vCPUs (AMD EPYC).", "Our DFT code, DD-RSH-CAM's screened stand-in single point with band energies, 2 runs (20 atoms, 32 k-points): 3.5 min (bands at 4 k-points) and 5.3 min (bands at 1 k-point) on 32 vCPUs (AMD EPYC).", "Our DFT code, r²SCAN single point (20 atoms, 25 k-points): 12 s on 4 vCPUs (AMD EPYC).", "Our DFT code, r²SCAN single point (20 atoms, 96 k-points): 12 s on 16 vCPUs (AMD EPYC).", "Our DFT code, r²SCAN single point with band energies, 2 runs (20 atoms, 48 k-points): 14 s (bands at 18 k-points) and 26 s (bands at 63 k-points) on 16 vCPUs (AMD EPYC).", "Our DFT code, HSE06 single point with band energies, 2 runs (20 atoms, 32 k-points): 2.6 min (bands at 4 k-points) and 3.7 min (bands at 1 k-point) on 32 vCPUs (AMD EPYC).", "Our DFT code, r²SCAN single point with band energies (20 atoms, 32 k-points, bands at 4 k-points): 3 s on one H100 GPU.", "Our DFT code, r²SCAN DFPT permittivity and Born charges with their ground state (20 atoms, 15 k-points): 76 s on one H100 GPU.", "Our DFT code, r²SCAN DFPT Γ-point phonons with their ground state (20 atoms, 15 k-points): 39 min on 16 vCPUs (AMD EPYC).", "pydefect, finite-size charge corrections, 9 runs: 2 to 3 s each on 4 vCPUs, summing to 20 s.", "Its runs, timed or not, include those on the perfect crystal, and the semilocal search for the defect's structures."]}}